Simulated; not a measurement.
{"formula": "Zr4IrAu", "space_group": "P4/mmm", "property": "electric field gradients and quadrupole couplings", "method": {"name": "r²SCAN", "program": "dft", "known_error": "These runs use's own PAW data, which differ from the ground state's."}, "notes": ["The gradients are for atoms at rest. Vzz is the tensor's principal value of largest size. A coupling is the size of eQVzz/h, for the isotope's tabulated quadrupole moment Q (Stone, IAEA, INDC(NDS)-0833, 2021). A site's number counts its element's sites in the structure's order.", "Spin–orbit coupling is left out, which can move the gradients at and beside Ir and Au. In our tests it moved some heavy elements' by next to nothing, and Bi's in Bi₂Se₃ by over half."], "caution": "Some of these results are doubtful; see the notes after them.", "values": {"sites": {"Zr1": {"Vzz_1e21_V_per_m2": 3.18, "asymmetry": 0.0, "isotope": "91Zr", "quadrupole_coupling_size_MHz": 13.5, "highest_NQR_line_MHz": 4.06}, "Zr2": {"Vzz_1e21_V_per_m2": 0.93, "asymmetry": 0.0, "isotope": "91Zr", "quadrupole_coupling_size_MHz": 3.98, "highest_NQR_line_MHz": 1.19}, "Ir": {"Vzz_1e21_V_per_m2": -12.4, "asymmetry": 0.0, "isotope": "191Ir", "quadrupole_coupling_size_MHz": 245, "highest_NQR_line_MHz": 122}, "Au": {"Vzz_1e21_V_per_m2": -19.4, "asymmetry": 0.0, "Vzz_axis": "along c", "isotope": "197Au", "quadrupole_coupling_size_MHz": 257, "highest_NQR_line_MHz": 128}}}, "structure": {"cell": {"a": 3.312, "c": 11.103}, "sites": [["Zr", "2g", 0, 0, 0.333], ["Zr", "2h", 0.5, 0.5, 0.1466], ["Ir", "1a", 0, 0, 0], ["Au", "1d", 0.5, 0.5, 0.5]], "relaxed_in": "r²SCAN", "starting_structure": "a guess, made by putting other elements into a known structure and scaling its cell"}, "ground_state": {"method": "r²SCAN", "program": "dft", "energy_above_hull_meV_per_atom": 54, "magnetic_order": "none"}, "notes_on_the_results": {"notes": ["By Löwdin's projections in the DFT code, Au's d orbitals hold 9.57 electrons, and dxy + dx²−y² − (dxz + dyz)/2 − dz² is 0.00, with z along the axis of Vzz. These counts move charge from anions to cations, so they compare only between sites with like neighbours, and to about 0.03 electron. A positive imbalance makes Vzz more positive, but uneven p orbitals, which aren't counted, often outweigh it.", "The gradient at Au is less sure than the known error says. Those of linear gold(I) were 11 to 38% too small, and those of square-planar gold(III) up to 1.9 mm/s off, most of all where the measured one is near zero.", "The gradient at Ir is less sure than the known error says.", "At Zr1, Zr2 and Ir, a coarser mesh of k-points may change the gradient by up to a quarter, or by 0.04 × 10²¹ V/m² where it is small."]}, "run_times": {"this_property": ["r²SCAN single point with electric field gradients (6 atoms, 3,240 k-points): 89 s on 4 vCPUs (Intel Xeon).", "r²SCAN single point with electric field gradients on a coarser k-mesh as a check (6 atoms, 1,536 k-points): 40 s on 4 vCPUs (Intel Xeon).", "r²SCAN single point (6 atoms, 726 k-points): 30 s on 4 vCPUs (Intel Xeon).", "Together these used 11 vCPU-minutes."]}}